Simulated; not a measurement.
{"series": "Ions by the loss of H from MoH2Fₙ, in the gas", "what_changes": "the number of F ligands, n", "about": "These values are gathered from the members' own records, and the series may have further members that aren't given here. A pair of members is compared in the methods that have both. The methods disagree on it if two put it in opposite orders, each by more than any stated margin, and it's otherwise too close to tell if one is within that margin. Signs are counted likewise. A percentage is null where the mean size is within the margin. Agreement between methods doesn't show that they're right.", "quantities": [{"quantity": "the threshold at 0 K of dissociative attachment, with the electron on what is lost, in eV", "methods_and_checks": ["A threshold is the least energy that an electron has to bring for the parts at rest, with no barrier or resonance calculated, and a negative one means that the step gives out energy. Single points in PySCF, in a triple-zeta basis with diffuse functions (quadruple zeta for CCSD(T)), on ωB97X-D3(BJ) structures, with a shared spin–orbit shift and, unless the value is vertical, zero-point energy. A member may never have been made. Each ion has the lowest form that any start reached. Other isomers weren't searched for, and may lie lower. Thresholds of attachment aren't checked against measurements."], "members": [{"member": "e⁻ + MoH2 → MoH + H⁻", "ωB97M-V": 1.68, "PBE0-D3(BJ)": 1.72, "r²SCAN-D4": 1.69, "B2GP-PLYP-D3(BJ)": 1.84, "CCSD(T)": 1.66}, {"member": "e⁻ + MoH2F → MoHF + H⁻", "ωB97M-V": 1.82, "PBE0-D3(BJ)": 1.89, "r²SCAN-D4": 1.89, "B2GP-PLYP-D3(BJ)": 2.0, "CCSD(T)": 1.84}, {"member": "e⁻ + MoH2F2 → MoHF2 + H⁻", "note": "The singlet of MoH2F2 lies too close to its triplet to be sure of its spin.", "ωB97M-V": 1.82, "PBE0-D3(BJ)": 1.91, "r²SCAN-D4": 1.97, "B2GP-PLYP-D3(BJ)": 2.01, "CCSD(T)": 1.84}, {"member": "e⁻ + MoH2F3 → MoHF3 + H⁻", "ωB97M-V": 0.96, "PBE0-D3(BJ)": 1.09, "r²SCAN-D4": 1.12, "B2GP-PLYP-D3(BJ)": 1.15, "CCSD(T)": 1.05}, {"member": "e⁻ + MoH2F4 → MoHF4 + H⁻", "ωB97M-V": 0.73, "PBE0-D3(BJ)": 0.9, "r²SCAN-D4": 1.03, "B2GP-PLYP-D3(BJ)": 0.99, "CCSD(T)": 0.87}], "agreement": {"margin": 0.05, "all methods": {"on_each_member's_sign": {"agree": 5, "disagree": 0}, "on_each_pair's_order": {"agree": 9, "disagree": 0, "too_close_to_tell": 1}}, "PBE0-D3(BJ) against ωB97M-V": {"on_each_member's_sign": {"agree": 5, "disagree": 0}, "on_each_pair's_order": {"agree": 9, "disagree": 0, "too_close_to_tell": 1}, "mean_difference": 0.1, "mean_absolute_difference_as_percent_of_the_mean_size": 7.1, "mean_absolute_difference_in_changes_between_members_as_percent_of_their_mean_size": 10.5}, "r²SCAN-D4 against ωB97M-V": {"on_each_member's_sign": {"agree": 5, "disagree": 0}, "on_each_pair's_order": {"agree": 9, "disagree": 0, "too_close_to_tell": 1}, "mean_difference": 0.138, "mean_absolute_difference_as_percent_of_the_mean_size": 9.8, "mean_absolute_difference_in_changes_between_members_as_percent_of_their_mean_size": 22.0}, "B2GP-PLYP-D3(BJ) against ωB97M-V": {"on_each_member's_sign": {"agree": 5, "disagree": 0}, "on_each_pair's_order": {"agree": 9, "disagree": 0, "too_close_to_tell": 1}, "mean_difference": 0.196, "mean_absolute_difference_as_percent_of_the_mean_size": 14.0, "mean_absolute_difference_in_changes_between_members_as_percent_of_their_mean_size": 6.9}, "CCSD(T) against ωB97M-V": {"on_each_member's_sign": {"agree": 5, "disagree": 0}, "on_each_pair's_order": {"agree": 9, "disagree": 0, "too_close_to_tell": 1}, "mean_difference": 0.05, "mean_absolute_difference_as_percent_of_the_mean_size": 4.1, "mean_absolute_difference_in_changes_between_members_as_percent_of_their_mean_size": 12.8}}}, {"quantity": "the threshold at 0 K of dissociative ionisation, in eV", "methods_and_checks": ["A threshold is the least energy that an electron has to bring for the parts at rest, with no barrier or resonance calculated, and a negative one means that the step gives out energy. Single points in PySCF, in a triple-zeta basis with diffuse functions (quadruple zeta for CCSD(T)), on ωB97X-D3(BJ) structures, with a shared spin–orbit shift and, unless the value is vertical, zero-point energy. A member may never have been made. Each ion has the lowest form that any start reached. Other isomers weren't searched for, and may lie lower. The check that follows covers only the members that are marked as within it. On 16 measured thresholds of dissociative ionisation (of halomethanes, three hydrides and three carbonyls), ωB97M-V is off by a mean of 0.25 eV (2.1%), which passes the limit of 3% that was set beforehand, as do its trends."], "members": [{"member": "e⁻ + MoH2 → MoH⁺ + H + 2 e⁻", "ωB97M-V": 9.92, "PBE0-D3(BJ)": 10.02, "r²SCAN-D4": 10.29, "B2GP-PLYP-D3(BJ)": 9.9, "CCSD(T)": 10.03}, {"member": "e⁻ + MoH2F → MoHF⁺ + H + 2 e⁻", "ωB97M-V": 11.03, "PBE0-D3(BJ)": 11.05, "r²SCAN-D4": 11.27, "B2GP-PLYP-D3(BJ)": 11.02, "CCSD(T)": 11.15}, {"member": "e⁻ + MoH2F2 → MoHF2⁺ + H + 2 e⁻", "note": "The singlet of MoH2F2 lies too close to its triplet to be sure of its spin.", "ωB97M-V": 11.61, "PBE0-D3(BJ)": 11.54, "r²SCAN-D4": 11.55, "B2GP-PLYP-D3(BJ)": 11.5, "CCSD(T)": 11.56}, {"member": "e⁻ + MoH2F3 → MoHF3⁺ + H + 2 e⁻", "ωB97M-V": 11.28, "PBE0-D3(BJ)": 11.2, "r²SCAN-D4": 11.13, "B2GP-PLYP-D3(BJ)": 11.16, "CCSD(T)": 11.31}, {"member": "e⁻ + MoH2F4 → MoHF4⁺ (rearranged) + H + 2 e⁻", "note": "MoHF4⁺ has 1 stretched or broken Mo–H bond (2.77 Å) and 1 new F–H contact at a bonding distance (0.94 Å). So this value isn't comparable with an intact ion's. In ωB97M-V, MoHF4⁺ is a mixture of spins (⟨S²⟩ is 0.98, against 0.00 for a pure singlet), and no energy is corrected for that. The run of MoHF4⁺ with spin–orbit coupling didn't converge in its own spin, so its values lack that shift.", "ωB97M-V": 10.73, "PBE0-D3(BJ)": 10.79, "r²SCAN-D4": 11.3, "B2GP-PLYP-D3(BJ)": 10.86, "CCSD(T)": 10.95}], "agreement": {"margin": 0.05, "all methods": {"on_each_member's_sign": {"agree": 5, "disagree": 0}, "on_each_pair's_order": {"agree": 7, "disagree": 2, "too_close_to_tell": 1}}, "PBE0-D3(BJ) against ωB97M-V": {"on_each_member's_sign": {"agree": 5, "disagree": 0}, "on_each_pair's_order": {"agree": 10, "disagree": 0}, "mean_difference": 0.006, "mean_absolute_difference_as_percent_of_the_mean_size": 0.6, "mean_absolute_difference_in_changes_between_members_as_percent_of_their_mean_size": 12.5}, "r²SCAN-D4 against ωB97M-V": {"on_each_member's_sign": {"agree": 5, "disagree": 0}, "on_each_pair's_order": {"agree": 7, "disagree": 2, "too_close_to_tell": 1}, "mean_difference": 0.194, "mean_absolute_difference_as_percent_of_the_mean_size": 2.5, "mean_absolute_difference_in_changes_between_members_as_percent_of_their_mean_size": 47.6}, "B2GP-PLYP-D3(BJ) against ωB97M-V": {"on_each_member's_sign": {"agree": 5, "disagree": 0}, "on_each_pair's_order": {"agree": 10, "disagree": 0}, "mean_difference": -0.026, "mean_absolute_difference_as_percent_of_the_mean_size": 0.7, "mean_absolute_difference_in_changes_between_members_as_percent_of_their_mean_size": 15.3}, "CCSD(T) against ωB97M-V": {"on_each_member's_sign": {"agree": 5, "disagree": 0}, "on_each_pair's_order": {"agree": 10, "disagree": 0}, "mean_difference": 0.086, "mean_absolute_difference_as_percent_of_the_mean_size": 1.0, "mean_absolute_difference_in_changes_between_members_as_percent_of_their_mean_size": 16.0}}}, {"quantity": "the threshold at 0 K of dissociative attachment, with the electron on what remains, in eV", "methods_and_checks": ["A threshold is the least energy that an electron has to bring for the parts at rest, with no barrier or resonance calculated, and a negative one means that the step gives out energy. Single points in PySCF, in a triple-zeta basis with diffuse functions (quadruple zeta for CCSD(T)), on ωB97X-D3(BJ) structures, with a shared spin–orbit shift and, unless the value is vertical, zero-point energy. A member may never have been made. Each ion has the lowest form that any start reached. Other isomers weren't searched for, and may lie lower. Thresholds of attachment aren't checked against measurements."], "members": [{"member": "e⁻ + MoH2 → MoH⁻ + H", "note": "The methods disagree on the spin of MoH⁻: the septet is lower in PBE0-D3(BJ) and r²SCAN-D4, by up to 0.05 eV. The relaxed MoH⁻ is taken as the quintet in every method. In the reference determinant of CCSD(T), MoH⁻ is a mixture of spins (⟨S²⟩ is 6.57, against 6.00 for a pure quintet), which makes CCSD(T) and B2GP-PLYP-D3(BJ) less sure.", "ωB97M-V": 1.91, "PBE0-D3(BJ)": 1.95, "r²SCAN-D4": 2.01, "B2GP-PLYP-D3(BJ)": 1.93, "CCSD(T)": 1.81}, {"member": "e⁻ + MoH2F → MoHF⁻ + H", "ωB97M-V": 1.37, "PBE0-D3(BJ)": 1.21, "r²SCAN-D4": 1.34, "B2GP-PLYP-D3(BJ)": 1.28, "CCSD(T)": 1.22}, {"member": "e⁻ + MoH2F2 → MoHF2⁻ + H", "note": "The singlet of MoH2F2 lies too close to its triplet to be sure of its spin.", "ωB97M-V": 1.25, "PBE0-D3(BJ)": 1.17, "r²SCAN-D4": 1.35, "B2GP-PLYP-D3(BJ)": 1.19, "CCSD(T)": 1.16}, {"member": "e⁻ + MoH2F3 → MoHF3⁻ + H", "ωB97M-V": 0.23, "PBE0-D3(BJ)": 0.27, "r²SCAN-D4": 0.49, "B2GP-PLYP-D3(BJ)": 0.23, "CCSD(T)": 0.26}, {"member": "e⁻ + MoH2F4 → MoHF4⁻ + H", "ωB97M-V": -1.72, "PBE0-D3(BJ)": -1.59, "r²SCAN-D4": -1.17, "B2GP-PLYP-D3(BJ)": -1.64, "CCSD(T)": -1.64}], "agreement": {"margin": 0.05, "all methods": {"on_each_member's_sign": {"agree": 5, "disagree": 0}, "on_each_pair's_order": {"agree": 9, "disagree": 0, "too_close_to_tell": 1}}, "PBE0-D3(BJ) against ωB97M-V": {"on_each_member's_sign": {"agree": 5, "disagree": 0}, "on_each_pair's_order": {"agree": 9, "disagree": 0, "too_close_to_tell": 1}, "mean_difference": -0.006, "mean_absolute_difference_as_percent_of_the_mean_size": 6.9, "mean_absolute_difference_in_changes_between_members_as_percent_of_their_mean_size": 8.3}, "r²SCAN-D4 against ωB97M-V": {"on_each_member's_sign": {"agree": 5, "disagree": 0}, "on_each_pair's_order": {"agree": 9, "disagree": 0, "too_close_to_tell": 1}, "mean_difference": 0.196, "mean_absolute_difference_as_percent_of_the_mean_size": 16.0, "mean_absolute_difference_in_changes_between_members_as_percent_of_their_mean_size": 15.7}, "B2GP-PLYP-D3(BJ) against ωB97M-V": {"on_each_member's_sign": {"agree": 5, "disagree": 0}, "on_each_pair's_order": {"agree": 10, "disagree": 0}, "mean_difference": -0.01, "mean_absolute_difference_as_percent_of_the_mean_size": 3.9, "mean_absolute_difference_in_changes_between_members_as_percent_of_their_mean_size": 5.0}, "CCSD(T) against ωB97M-V": {"on_each_member's_sign": {"agree": 5, "disagree": 0}, "on_each_pair's_order": {"agree": 10, "disagree": 0}, "mean_difference": -0.046, "mean_absolute_difference_as_percent_of_the_mean_size": 6.9, "mean_absolute_difference_in_changes_between_members_as_percent_of_their_mean_size": 7.0}}}]}